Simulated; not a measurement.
{"formula": "SrP3", "space_group": "C2/m", "property": "point defect", "of": {"defect": "P vacancy", "site": ["P", "4i", 0.3275, 0, 0.3396]}, "method": {"name": "HSE06 supercell at one k-point, with the atoms held where r²SCAN left them after a search in PBEsol, and corrected for its size", "program": "VASP 6.6.1, with our DFT code for the band gap and the permittivities, and pydefect 0.10.1 for the correction"}, "notes": ["A shallow level's depth isn't the hybrid's own, since the model takes its mass and permittivity from the study in r²SCAN."], "caution": "Some of these results are doubtful; see the notes after them.", "values": {"host_band_gap_eV": 0.97, "stable_charges": [1, 0], "further_charges_may_be_stable": true, "transition_levels": [{"charges": "+1/0", "above_valence_band_eV": 0.94, "below_conduction_band_eV": 0.03, "kind": "shallow donor"}]}, "structure": {"cell": {"a": 11.533, "b": 7.442, "c": 8.612, "beta": 103.82}, "sites": [["Sr", "4i", 0.0423, 0, 0.2401], ["Sr", "4i", 0.2933, 0, 0.7234], ["P", "4i", 0.3275, 0, 0.3396], ["P", "4i", 0.4154, 0, 0.1338], ["P", "8j", 0.0976, 0.263, 0.5235], ["P", "8j", 0.1513, 0.2476, 0.987]], "relaxed_in": "r²SCAN", "starting_structure": "a calculated one from the Materials Project"}, "ground_state": {"method": "r²SCAN", "program": "our DFT code", "energy_above_hull_meV_per_atom": 0, "magnetic_order": "none"}, "notes_on_the_results": {"notes": ["Charges from +3 to −1 were calculated, in a supercell of 48 atoms whose images lie 9.9 Å apart. There, at one mean-value k-point, away from Γ, VASP relaxed 17 defect structures with PBEsol, and then, with r²SCAN, the best at each charge that the defect held. A relaxation stops, often at its first step in the second functional, once it is predicted to gain under 4 meV more in the first or 8 meV in the second, and that gain is counted. One that runs out of steps may have up to 50 meV left. The size correction (after Kumagai and Oba) uses a static permittivity of 12.3 to 17.6 by axis. Of three sites it is on the one that is lowest at a charge of +1, by 0.83 and 0.87 eV in PBEsol. Its other charges were started only there, and on another site its levels may differ. Of the four sites that P has, only three were calculated.", "VASP then ran HSE06 on three of the defect's structures and on the perfect cell, with the atoms held. Those are the states that were stable in r²SCAN or might become so, and the hybrid hasn't tested any other charge. The valence-band top is the perfect cell's highest level, moved by r²SCAN's step from its k-point to the true top, and the gap of 1.0 eV is HSE06's by our DFT code.", "As the Fermi level rises through the gap, the defect's charge seems to go from +1 to 0. (+1/0) is shallow: no deeper state of its electron was found, and a hydrogen-like model with a calculated band mass of 0.41 free-electron masses binds it by roughly 0.026 eV. No negative state was found to be stable in the gap (though the crossing (+1/−1) lies only 0.19 eV inside the conduction band).", "Counting from the valence-band top, the study from r²SCAN's energies, in the same gap, has (+1/0) shallow, about 0.026 eV from the conduction-band bottom by a hydrogen-like model.", "At a charge of +1, one P atom nearby moves 1.8 Å, into the empty site (so that the vacancy is then on that atom's site), and then has 3 P at 2.16 to 2.25 Å, while one other P atom moves 1.1 Å towards the site.", "In HSE06 some of the charge is in a band at a charge of 0, so that state is left out.", "These further numbers aren't settled. A state at a charge of 0 isn't counted, since some of the charge is in a band. If it is counted, then by HSE06's own states, at +1, 0 and −1, (+1/0) lies 0.23 eV inside the conduction band. The energy of so spread an electron depends on the cell. At its one k-point, the perfect crystal's lowest empty level lies 0.40 eV above the conduction-band bottom, and the electron gains up to 0.12 eV by exchange with itself.", "At a charge of +1 the vacancy has moved from the site that is named to a neighbouring one, which may be of another kind. Only the nearest neighbours are listed, so longer bonds may be left out.", "The study in r²SCAN has these doubts, which the hybrid hasn't tested. A separate search, for the crystal's doping limits, found this defect lower, with a formation energy at the valence-band top of 1.73 eV at a charge of −1, though perhaps on another site. So a stable charge or a level may be missing or wrong here.", "The remaining notes are on the crystal's structure and ground state.", "At its size, the gap in r²SCAN is typically 20 to 40% too narrow, by our tests, and can be under half the real one."], "on_the_method": {"known_error": "This sort of defect wasn't checked systematically, but donors' levels deeper than 0.1 eV were 0.3 eV from measured ones on average, and anion vacancies' 0.5 eV."}}, "run_times": {"this_property": ["Our DFT code, r²SCAN single point (16 atoms, 30 k-points): 11 s on 4 vCPUs (AMD EPYC).", "Our DFT code, HSE06 single point with band energies (16 atoms, 48 k-points, bands at 3 k-points): 2.3 min on 16 vCPUs (Intel Xeon).", "Our DFT code, r²SCAN single point with band energies (16 atoms, 75 k-points, bands at 4 k-points): 8 s on 4 vCPUs (AMD EPYC).", "Our DFT code, r²SCAN DFPT Γ-point phonons, permittivity and Born charges with their ground state (16 atoms, 128 k-points, further k-points of its own for the field's response): 3.6 min on 16 vCPUs (AMD EPYC).", "pydefect, finite-size charge corrections, 18 runs: 2 to 4 s each on 4 vCPUs (AMD EPYC), summing to 50 s.", "Its runs, timed or not, include those on the perfect crystal, and the semilocal search for the defect's structures."]}}